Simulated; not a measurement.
{"formula": "Y2CuAl3", "space_group": "P3m1", "property": "plasma frequency and Fermi velocity", "method": {"name": "r²SCAN", "program": "The DFT code and BoltzTraP2 26.3.1", "known_error": "In our tests on 28 metals, its plasma frequencies missed the measured ones by 13% in the median and were mostly too high, most of all in the magnets Fe and FeSn, at 1.7 and 2.6 times the measured."}, "notes": ["BoltzTraP2 interpolated the bands from 523 irreducible k-points. The sums over the Fermi surface are at 300 K, without spin–orbit coupling. The plasma frequency is Drude's, unscreened. All electrons are taken to have one mean free path λ, which isn't calculated. Correlations that make electrons heavier are left out."], "caution": "The crystal's structure or ground state is in some doubt; see the notes after the results.", "structure": {"cell": {"a": 4.446, "c": 7.227}, "sites": [["Y", "1a", 0, 0, 0], ["Y", "1a", 0, 0, 0.4736], ["Cu", "1b", "1/3", "2/3", 0.198], ["Al", "1b", "1/3", "2/3", 0.7719], ["Al", "1c", "2/3", "1/3", 0.2496], ["Al", "1c", "2/3", "1/3", 0.7029]], "relaxed_in": "r²SCAN", "starting_structure": "a guess, made by putting other elements into another crystal's structure, and relaxing or resizing it with learned potentials"}, "values": {"plasma_frequency_eV": 2.94, "rms_fermi_velocity_1e5_m_per_s": 4.32, "resistivity_times_mean_free_path_1e-16_ohm_m2": 27.4, "lowest_plasma_frequency_eV": 1.56, "highest_plasma_frequency_eV": 3.43, "resistivity_times_mean_free_path_along_best_axis_1e-16_ohm_m2": 21.0, "resistivity_times_mean_free_path_along_worst_axis_1e-16_ohm_m2": 69.2}, "ground_state": {"method": "r²SCAN", "program": "dft", "energy_above_hull_meV_per_atom": 56, "magnetic_order": "none"}, "notes_on_the_results": {"notes": ["The plasma frequency is 3.43 eV in the ab plane and 1.56 along c, with a root mean square of 2.94. On their own k-mesh, these sums have 0.37 states per eV and atom at the Fermi level.", "The resistivity times λ is 21.0 × 10⁻¹⁶ Ω m² in the ab plane and 69.2 along c, with a harmonic mean of 27.4.", "The remaining notes are on the crystal's structure and ground state.", "Another structure of this formula, one from Alexandria in space group Cm, lies 24 meV per atom below the crystal."]}, "run_times": {"this_property": ["r²SCAN single point with band energies, 2 runs (6 atoms, 450 k-points): 17 s (bands at 82 k-points) and 32 s (bands at 211 k-points) on 4 vCPUs (Intel Xeon).", "r²SCAN single point with band energies, 3 runs (6 atoms, 450 k-points): from 7 s (bands at 320 k-points) to 16 s (bands at 523 k-points) on 16 vCPUs, summing to 39 s.", "BoltzTraP2, band interpolation and Boltzmann transport, 3 runs (6 atoms, 4 bands): from 3 s (82 irreducible k-points) to 5 s (523 irreducible k-points) on 4 vCPUs, summing to 12 s.", "Together these used 14 vCPU-minutes."]}}